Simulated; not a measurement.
{"formula": "Re3S4Br", "space_group": "P2_1/c", "property": "Bader charges", "method": {"name": "r²SCAN, with Bader's analysis of the density", "program": "our DFT code", "known_error": "In our tests on over 100 crystals, our DFT code's and VASP's mean charges of an element differed by 0.01 e in the median, and by about 0.3 e at most, in perchlorates, where our DFT code's match a calculation with all the electrons."}, "notes": ["Sites are numbered by element in the order of the structure's list, and are given only where an element's atoms differ by 0.05 e or more.", "A Bader charge is not an oxidation state: in a salt it's usually smaller, and in an alloy it also counts how the atoms share the space.", "Our own script averages the atoms' charges, and gives any maximum of the density on a bond between two like atoms of a non-metal or metalloid to those atoms.", "The values leave out spin–orbit coupling.", "The remaining notes are on the crystal's structure and ground state.", "The gap in r²SCAN is typically 20 to 30% too narrow, by our tests."], "structure": {"cell": {"a": 6.411, "b": 11.577, "c": 11.274, "beta": 113.61}, "sites": [["Re", "4e", 0.0328, 0.064, 0.1555], ["Re", "4e", 0.0346, 0.1445, 0.9425], ["Re", "4e", 0.3065, 0.5225, 0.5617], ["S", "4e", 0.2234, 0.7121, 0.4685], ["S", "4e", 0.2745, 0.0582, 0.8479], ["S", "4e", 0.2838, 0.5948, 0.7542], ["S", "4e", 0.347, 0.1694, 0.1489], ["Br", "4e", 0.0975, 0.1416, 0.3859]], "relaxed_in": "r²SCAN", "starting_structure": "a calculated one from the Materials Project"}, "values": {"mean_charges_e": {"Re": 0.99, "S": -0.63, "Br": -0.45}, "charges_of_unlike_sites_e": {"S1": -0.6, "S2": -0.72, "S3": -0.59, "S4": -0.6}, "mean_basin_volumes_Å3": {"Re": 13.5, "S": 26.2, "Br": 35.6}}, "ground_state": {"method": "r²SCAN", "program": "our DFT code", "energy_above_hull_meV_per_atom": 0, "magnetic_order": "none"}, "notes_on_the_results": {"notes": ["The basins leave out 6% of the cell, where the density is under 0.001 electrons per bohr³."]}, "run_times": {"this_property": ["Our DFT code, r²SCAN single point with Bader charges (32 atoms, 60 k-points): 31 s on 16 vCPUs (AMD EPYC)."]}}